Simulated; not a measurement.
{"material": "HfS₃ on WSSe", "family": "stacked monolayers of unlike semiconductors", "design": {"first": "WSSe", "second": "HfS3"}, "what": "The band offsets of one monolayer on another. The barrier for an electron is the second sheet's conduction edge less the first's, and for a hole the first's valence edge less the second's. Where a sheet's two faces are of different elements, the one named last faces the other sheet. A polar sheet's free structure may be given either way up. No sheet's stability was tested. Structures are Cartesian, in Å.", "method": "Each free sheet is relaxed in r²SCAN+rVV10 within its structure type, after a rough relaxation in PBEsol. Its band edges against the vacuum are HSE06's, with r²SCAN's shift by spin–orbit coupling. A slightly strained common cell, relaxed in r²SCAN+rVV10, adds the dipole that joining makes. It stands for a twisted or incommensurate stack, on which the spacing and binding depend. The sheets' mixing of states and screening of each other are left out, as are excitons, and an alloy is one ordered cell. All is in VASP, without spin polarisation.", "check_against_measurements": {"summary": "No barrier for electrons was scored against a measurement in this family. Five between dichalcogenides of Mo, W or Pt were missed by 0.07 eV on average (Baranowski 2017, Li 2021, Catanzaro 2023, Zhao 2024, Zhang 2025). The one that was found for another sheet, from MoS₂ into BN, is converted from two measurements for holes that disagree (Xing 2020, Huberich 2026), and the calculation is 1.3 eV under their mean. The barrier for holes failed its check, mostly through doubtful measurements that it missed by up to 2.8 eV, as from WSe₂ into SnS₂ (Zribi 2019). It was 0.4 to 0.5 eV too small into BN from three dichalcogenides (Ulstrup 2019, Sushko 2020, Magorrian 2022), and 0.4 too large from MoSe₂ into PbI₂ (Xiao 2020). From WS₂ into GaS it is 0.97 eV, against 0.58 for stoichiometric GaS and 0.92 for a sulphur-poor film (Lu 2021). The least change below is a guess from those misses. No binding energy was checked.", "properties": {"barrier for electrons": {"bar": "unchecked", "least_change_taken_as_resolved": "0.6 eV"}}, "failed": {"barrier for holes": "an error in a change of 1.12 eV, against a bar of 0.35 and 1.07 for predicting no change, mostly through three doubtful measurements among nine"}}, "first": {"name": "WSSe", "formula": "WSeS", "structure_type": "trigonal prisms, like MoS₂", "edges_against_the_facing_vacuum_eV": {"r2SCAN": {"valence": -5.272, "conduction": -3.432}, "HSE06": {"valence": -5.459, "conduction": -3.272}, "HSE06_with_spin_orbit_shift": {"valence": -5.229, "conduction": -3.325}}, "edges_in_this_cell's_zone": ["K", "K"], "gap_eV": 1.904, "least_direct_gap_eV": 1.904, "vacuum_rise_from_far_to_facing_side_eV": -0.709, "before_relaxing": {"symbols": ["S", "W", "Se"], "cell": [[3.1702, 0.0, 0.0], [-1.5851, 2.745474, 0.0], [0.0, 0.0, 17.387262]], "positions": [[0.0, 1.830316, 7.0], [0.0, 0.0, 8.583144], [0.0, 1.830316, 10.387262]]}, "relaxed": {"symbols": ["S", "W", "Se"], "cell": [[3.237731, 0.0, 0.0], [-1.618866, 2.803957, 0.0], [0.0, 0.0, 17.230382]], "positions": [[-0.0, 1.869305, 7.0], [-0.0, 0.0, 8.529773], [-0.0, 1.869305, 10.230382]]}}, "second": {"name": "HfS3", "formula": "HfS3", "structure_type": "chains of trigonal prisms, like ZrSe₃", "edges_against_the_facing_vacuum_eV": {"r2SCAN": {"valence": -6.212, "conduction": -4.74}, "HSE06": {"valence": -6.55, "conduction": -4.603}, "HSE06_with_spin_orbit_shift": {"valence": -6.542, "conduction": -4.604}}, "edges_in_this_cell's_zone": ["0.25 Å⁻¹ from Γ", "Γ"], "gap_eV": 1.937, "least_direct_gap_eV": 1.941, "vacuum_rise_from_far_to_facing_side_eV": 0.0, "before_relaxing": {"symbols": ["Hf", "Hf", "S", "S", "S", "S", "S", "S"], "cell": [[3.627681, 0.0, 0.0], [0.0, 5.182528, 0.0], [0.0, 0.0, 19.890601]], "positions": [[2.720761, 0.718521, 11.319666], [0.90692, 3.279243, 8.570935], [0.90692, 4.841576, 12.849191], [0.90692, 0.702165, 9.474437], [2.720761, 3.295599, 10.416165], [0.90692, 1.742153, 12.890601], [2.720761, 2.255611, 7.0], [2.720761, 4.338716, 7.041411]]}, "relaxed": {"symbols": ["Hf", "Hf", "S", "S", "S", "S", "S", "S"], "cell": [[3.589597, 0.0, 0.0], [0.0, 5.108571, 0.0], [0.0, 0.0, 19.871308]], "positions": [[2.692198, 0.693097, 11.312253], [0.897399, 3.247617, 8.559054], [0.897399, 4.76112, 12.862485], [0.897399, 0.693672, 9.459936], [2.692198, 3.247043, 10.411372], [0.897399, 1.72512, 12.871308], [2.692198, 2.215595, 7.0], [2.692198, 4.288166, 7.008822]]}}, "alignment": "type II, with electrons in HfS₃ and holes in WSSe, 0.64 eV apart", "barriers_from_first_into_second_eV": {"electron": -1.265, "hole": 1.299}, "stack": {"principal_strains": [[0.025, -0.0186], [0.0197, -0.0232]], "spacing_A": 3.499, "rigid_binding_meV_per_A2": 17.71, "rise_of_second_sheet_by_the_dipole_eV": 0.014, "before_relaxing": {"symbols": ["S", "W", "Se", "S", "W", "Se", "S", "W", "Se", "S", "W", "Se", "S", "W", "Se", "S", "W", "Se", "S", "W", "Se", "S", "W", "Se", "S", "W", "Se", "S", "W", "Se", "Hf", "Hf", "S", "S", "S", "S", "S", "S", "Hf", "Hf", "S", "S", "S", "S", "S", "S", "Hf", "Hf", "S", "S", "S", "S", "S", "S", "Hf", "Hf", "S", "S", "S", "S", "S", "S", "Hf", "Hf", "S", "S", "S", "S", "S", "S"], "cell": [[8.689609, 0.0, 0.0], [-3.330028, 10.509326, 0.0], [0.0, 0.0, 26.44069]], "positions": [[4.991763, 0.700622, 7.0], [6.285682, 2.101865, 8.529773], [4.991763, 0.700622, 10.230382], [3.326749, 5.955285, 7.0], [4.620668, 7.356528, 8.529773], [3.326749, 5.955285, 10.230382], [2.587836, 2.802487, 7.0], [3.881754, 4.20373, 8.529773], [2.587836, 2.802487, 10.230382], [-1.481106, 10.159015, 7.0], [3.142841, 1.050933, 8.529773], [-1.481106, 10.159015, 10.230382], [0.922821, 8.05715, 7.0], [2.21674, 9.458393, 8.529773], [0.922821, 8.05715, 10.230382], [0.183908, 4.904352, 7.0], [1.477827, 6.305595, 8.529773], [0.183908, 4.904352, 10.230382], [-0.555005, 1.751554, 7.0], [0.738913, 3.152798, 8.529773], [-0.555005, 1.751554, 10.230382], [4.065662, 9.108082, 7.0], [0.0, 0.0, 8.529773], [4.065662, 9.108082, 10.230382], [-2.220019, 7.006217, 7.0], [-0.926101, 8.407461, 8.529773], [-2.220019, 7.006217, 10.230382], [5.730677, 3.853419, 7.0], [-1.665014, 5.254663, 8.529773], [5.730677, 3.853419, 10.230382], [1.168872, 6.430727, 15.128437], [4.108899, 5.379602, 17.881636], [5.01842, 4.134174, 13.578205], [2.574137, 7.481187, 16.980754], [2.703635, 4.329142, 16.029318], [3.193973, 6.632431, 13.569382], [2.083799, 5.177897, 19.44069], [3.329285, 3.472424, 19.431868], [4.238805, 2.226997, 15.128437], [7.178832, 1.175872, 17.881636], [4.758325, 10.439769, 13.578205], [5.64407, 3.277457, 16.980754], [2.44354, 10.634737, 16.029318], [6.263906, 2.428701, 13.569382], [5.153732, 0.974167, 19.44069], [3.06919, 9.77802, 19.431868], [7.048644, 4.328862, 15.128437], [1.299061, 3.277737, 17.881636], [2.208582, 2.032309, 13.578205], [-0.235701, 5.379322, 16.980754], [-0.106203, 2.227276, 16.029318], [0.384135, 4.530566, 13.569382], [7.96357, 3.076032, 19.44069], [0.519447, 1.370559, 19.431868], [-1.901061, 10.634458, 15.128437], [1.038966, 9.583332, 17.881636], [1.948487, 8.337904, 13.578205], [2.834232, 1.175592, 16.980754], [-0.366298, 8.532872, 16.029318], [3.454068, 0.326836, 13.569382], [-0.986134, 9.381628, 19.44069], [0.259352, 7.676155, 19.431868], [3.97871, 8.532593, 15.128437], [-1.770872, 7.481467, 17.881636], [-0.861351, 6.236039, 13.578205], [5.383975, 9.583052, 16.980754], [5.513473, 6.431007, 16.029318], [6.003811, 8.734296, 13.569382], [4.893637, 7.279763, 19.44069], [6.139123, 5.57429, 19.431868]]}, "relaxed": {"symbols": ["S", "W", "Se", "S", "W", "Se", "S", "W", "Se", "S", "W", "Se", "S", "W", "Se", "S", "W", "Se", "S", "W", "Se", "S", "W", "Se", "S", "W", "Se", "S", "W", "Se", "Hf", "Hf", "S", "S", "S", "S", "S", "S", "Hf", "Hf", "S", "S", "S", "S", "S", "S", "Hf", "Hf", "S", "S", "S", "S", "S", "S", "Hf", "Hf", "S", "S", "S", "S", "S", "S", "Hf", "Hf", "S", "S", "S", "S", "S", "S"], "cell": [[8.689609, 0.0, 0.0], [-3.330028, 10.509326, 0.0], [0.0, 0.0, 26.613681]], "positions": [[4.991505, 0.705645, 7.005162], [6.287994, 2.090417, 8.530292], [4.994682, 0.705891, 10.232925], [3.327216, 5.961527, 7.0], [4.62083, 7.346153, 8.528936], [3.327406, 5.956153, 10.221655], [2.588323, 2.804781, 7.003336], [3.883022, 4.193098, 8.52591], [2.590721, 2.810799, 10.22573], [-1.481691, 10.165025, 7.007089], [3.144204, 1.040858, 8.533567], [-1.482306, 10.163539, 10.233291], [0.922043, 8.06297, 7.004155], [2.21561, 9.448384, 8.533481], [0.919306, 8.05847, 10.227848], [0.183999, 4.909258, 7.002047], [1.478333, 6.295861, 8.527225], [0.182666, 4.910366, 10.220267], [8.135193, 1.755682, 7.002681], [0.738446, 3.141817, 8.529532], [8.135554, 1.757627, 10.232781], [4.06539, 9.114535, 7.006366], [-0.000762, -0.009052, 8.534623], [4.064371, 9.108603, 10.23206], [6.468972, 7.013143, 7.00055], [-0.928795, 8.396942, 8.531988], [6.466074, 7.008209, 10.228274], [5.73254, 3.856635, 7.00146], [-1.666137, 5.24656, 8.526745], [5.733716, 3.857381, 10.222654], [1.167573, 6.433351, 15.304409], [4.109238, 5.379335, 18.034045], [5.020486, 4.117106, 13.733721], [2.572999, 7.483173, 17.169511], [2.703317, 4.329649, 16.16636], [3.188493, 6.651442, 13.732334], [2.089522, 5.160765, 19.611007], [3.322163, 3.491368, 19.607262], [4.238263, 2.22661, 15.302894], [7.178902, 1.175185, 18.034836], [4.766769, 10.422104, 13.723031], [5.645379, 3.278036, 17.170002], [5.773581, 0.12734, 16.166818], [6.257133, 2.449846, 13.71536], [5.159042, 0.956724, 19.612502], [3.062058, 9.796212, 19.608614], [7.047334, 4.329705, 15.303498], [1.299259, 3.276832, 18.033949], [2.210174, 2.011087, 13.735163], [-0.237036, 5.380814, 17.17017], [-0.106633, 2.227151, 16.165843], [0.380973, 4.543258, 13.738148], [-0.719389, 3.058552, 19.610767], [0.512018, 1.387929, 19.607535], [1.429167, 0.124293, 15.302967], [1.039526, 9.582658, 18.035231], [1.959887, 8.325056, 13.729415], [2.83497, 1.177301, 17.169825], [-0.366589, 8.53263, 16.166496], [3.447742, 0.344217, 13.719929], [-0.979318, 9.363819, 19.613681], [0.253822, 7.694532, 19.609309], [3.979175, 8.53469, 15.303637], [-1.770065, 7.480581, 18.035264], [-0.850702, 6.214145, 13.718598], [5.384767, 9.584164, 17.170062], [5.513708, 6.430717, 16.165512], [-2.693025, 8.750958, 13.717457], [4.899911, 7.263369, 19.612281], [6.13121, 5.592946, 19.607934]]}}, "run_times": ["r²SCAN+rVV10 relaxation of a free sheet in VASP, on 10×10 k-points (3 atoms): 328 s on 16 vCPUs (Intel Xeon).", "r²SCAN and HSE06 bands of a free sheet in VASP, on 18×18 k-points (3 atoms): 591 s on 16 vCPUs (AMD EPYC).", "r²SCAN bands of a free sheet with spin–orbit coupling in VASP, on 36×36 k-points (3 atoms): 524 s on 16 vCPUs (AMD EPYC).", "r²SCAN+rVV10 relaxation of a free sheet in VASP, on 9×6 k-points (8 atoms): 1,474 s on 16 vCPUs (AMD EPYC).", "r²SCAN and HSE06 bands of a free sheet in VASP, on 14×10 k-points (8 atoms): 429 s on 60 vCPUs (Intel Xeon).", "r²SCAN bands of a free sheet with spin–orbit coupling in VASP, on 14×10 k-points (8 atoms): 334 s on 60 vCPUs (AMD EPYC).", "r²SCAN+rVV10 search for the stack's spacing in VASP, on 3×2 k-points (70 atoms): 1,730 s on 16 vCPUs (Intel Xeon).", "r²SCAN+rVV10 relaxation of the stack in VASP, on 3×2 k-points (70 atoms): 2,252 s on 16 vCPUs (Intel Xeon).", "r²SCAN+rVV10 energy and dipole of the stack in VASP, on 3×2 k-points (70 atoms): 806 s on 16 vCPUs (AMD EPYC).", "r²SCAN+rVV10 energy and dipole of the stack's lower sheet in VASP, on 3×2 k-points (30 atoms): 408 s on 16 vCPUs (Intel Xeon).", "r²SCAN+rVV10 energy and dipole of the stack's upper sheet in VASP, on 3×2 k-points (40 atoms): 601 s on 16 vCPUs (AMD EPYC)."]}